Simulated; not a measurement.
{"material": "amorphous SiO₂/largely crystalline HfO₂ with an oxide layer of 50% Mo and 50% Tm", "family": "dipole layers between amorphous silica and largely crystalline hafnia", "design": {"dopant": "Mo", "codopant": "Tm", "share": 50}, "added_cations_1e14_per_cm2": {"Mo": 3.63, "Tm": 3.63}, "method": "Learned potentials made this structure. NEP89 quenched the two films, and PET-MAD relaxed them, and then, with every mass set to 25 u, melted the middle of the stack at 5000 K, held it at 3200 K for 4.5 ps, cooled it to 1400 K in 9 ps and then to 100 K, and relaxed it. r²SCAN in our DFT code at 500 eV (PAW, Γ point, dipole correction) then relaxed it for up to 12 steps, towards 0.12 eV/Å. Atoms tagged 0 stayed where the potentials put them, and those tagged 2 moved as one body. The undoped stacks' and crystalline oxides' values were calculated beforehand in our DFT code, with the same PAW files. A threshold shift is the vacuum step of a blank, which is the same stack with a layer of HfO₂, less this stack's. The learned potential is poor for open 4f shells, so it melted Lu in place of Tm, and only the DFT relaxation tells the two apart. There Tm is trivalent, with its 4f electrons held in the core, so their levels are left out of the gap.", "check_against_measurements": "This method missed its check: for six elements, differences between mean shifts were 0.32 V off, where 0.25 was allowed and predicting no change gives 0.44. That supports a large change's direction, and not its size. The other quantities are unchecked. No measured shift was compared for Mo. No measured shift was compared for Tm.", "limits": "There is no silicon channel, gate metal or fixed charge, and the layer was put at the interface by hand. The potentials have no explicit long-range electrostatics. PET-MAD's energies favour large dipoles more than r²SCAN's do, so it probably exaggerates differences between layers. The slab's free faces can set its gap. The melt's height is fixed by an assumed volume for each oxide, which the added thickness mostly repeats.", "note": "This is one small glass. Its step scatters from glass to glass by 0.6 to 1.2 V, depending on the layer, so only the mean of many is a prediction. A state's shares are as our DFT code divides it among the atoms, and another division would give other shares.", "caution": "Some of these results are doubtful; see the notes after them.", "zero_of_the_shifts": "The blank only adds HfO₂ to HfO₂, which should shift nothing, yet its vacuum step lies 0.26 ± 0.05 V from that of the stack with no layer, for an unknown cause. So the zero of these shifts is unsure by about that much, and those from the blank were mostly more negative than the measured ones. This layer's mean shift is negative from the blank and positive from the stack with no layer, so the calculation doesn't show which way it moves a threshold.", "threshold_shift_of_all_cells_V": {"mean": -0.023, "standard_error": 0.073, "cells": 126, "mean_from_the_stack_with_no_layer": 0.239}, "r2SCAN": {"vacuum_step_hafnia_less_silica_eV": -0.657, "slab_gap_eV": 1.502, "highest_filled_state_shares": {"O": 0.95, "Si": 0.0, "Hf": 0.05, "Tm": 0.0, "Mo": 0.0}, "lowest_empty_state_shares": {"O": 0.4, "Si": 0.03, "Hf": 0.0, "Tm": 0.0, "Mo": 0.58}, "threshold_shift_V": -0.434, "largest_force_left_eV_per_angstrom": 0.259, "dopants": {"Mo": {"effective_coordination_number": 3.95, "oxygen_bond_angstrom": 1.772, "share_of_its_oxygens_on_Si": 0.24, "share_of_its_oxygens_on_Hf": 0.41}, "Tm": {"effective_coordination_number": 5.1, "oxygen_bond_angstrom": 2.199, "share_of_its_oxygens_on_Si": 0.5, "share_of_its_oxygens_on_Hf": 0.41}}, "Si_O_Si_bridges": 40, "oxygens_on_one_Si": 16, "O_O_bonds": 0}, "structure_from_the_learned_potentials": {"cell_angstrom": [10.5, 10.5, 30.0], "elements": "O O O Si O O Si Si O O O O O O Si O O Si Si O O O Si O O Si Si Si Si O O O Si Si O O O O O O O O O Si O Si O O O O O O Si Si Si O Si O Si O Si O O Si O Si Si O O O O O O O Hf Hf O O O Hf O O O Hf O Hf Hf O O O O Hf O Hf O O Hf O Hf O Hf O O Hf O Hf O O O O O O Hf O O O O Hf Hf Hf O O O O O Hf O Hf O O O Hf Hf Hf O O Hf O Hf O O O O O O O O Tm Mo O O O O O Tm O Mo O O O O Tm Mo Tm Mo O O O O O", "tags": "01010100010011000111100111110000001010000111001100110011100000001111001121211112211112222111111121111222212212222111221122211112121121122122112111111111111111111111111111", "positions_angstrom": [[1.491, 1.993, 8.687], [2.105, 3.918, 10.242], [9.067, 2.102, 5.181], [4.044, 6.018, 15.262], [9.126, 8.83, 7.339], [5.039, 5.25, 14.141], [10.117, 4.784, 8.063], [3.852, 3.66, 6.35], [1.049, 8.034, 7.405], [4.905, 8.547, 10.019], [8.272, 7.332, 5.338], [5.706, 0.946, 7.908], [6.78, 2.192, 9.67], [0.243, 10.21, 8.648], [5.2, 6.271, 6.965], [8.322, 10.027, 5.143], [3.523, 3.583, 7.91], [0.736, 0.866, 9.609], [1.952, 10.407, 15.571], [8.548, 1.888, 12.619], [4.225, 8.639, 12.493], [2.605, 4.09, 5.438], [10.39, 8.672, 8.341], [1.533, 0.197, 10.844], [1.097, 5.939, 11.501], [9.86, 2.243, 11.803], [3.756, 8.682, 14.019], [0.719, 4.543, 10.746], [1.323, 4.971, 5.812], [8.034, 4.657, 5.535], [4.728, 7.453, 5.959], [4.507, 6.543, 8.412], [7.152, 0.854, 8.659], [3.943, 8.838, 6.255], [2.525, 7.463, 9.889], [4.949, 4.838, 6.26], [10.121, 4.843, 9.631], [9.481, 3.463, 7.359], [6.614, 1.457, 5.462], [8.233, 0.871, 7.44], [0.058, 4.29, 5.073], [7.585, 10.226, 9.68], [10.144, 6.294, 14.809], [3.835, 7.869, 9.037], [1.112, 4.947, 7.44], [1.286, 8.006, 5.793], [9.963, 1.665, 10.301], [3.986, 2.135, 9.982], [4.82, 10.1, 5.828], [6.773, 6.34, 7.226], [8.613, 3.801, 14.679], [10.445, 7.842, 9.771], [9.26, 3.594, 5.742], [5.319, 1.043, 6.318], [2.806, 2.88, 9.164], [1.239, 8.229, 12.158], [5.474, 2.074, 10.657], [9.29, 6.03, 7.423], [9.034, 8.709, 5.714], [0.013, 8.662, 5.065], [8.076, 6.075, 6.342], [2.578, 8.879, 5.404], [1.52, 6.485, 5.315], [8.101, 0.973, 5.817], [2.473, 9.346, 19.338], [5.369, 8.113, 11.487], [1.185, 7.461, 10.765], [8.829, 5.001, 17.166], [3.565, 8.89, 7.834], [4.25, 2.17, 5.922], [7.204, 9.544, 14.209], [9.498, 9.729, 12.921], [6.844, 5.411, 24.229], [7.019, 4.304, 20.991], [4.132, 5.648, 24.329], [4.086, 10.051, 20.387], [4.872, 1.344, 19.058], [2.432, 1.413, 15.763], [9.737, 4.304, 19.798], [4.248, 1.746, 24.368], [8.156, 0.297, 24.371], [2.842, 4.989, 15.532], [4.611, 3.587, 20.776], [9.503, 0.575, 20.634], [8.956, 8.62, 15.935], [6.913, 7.339, 23.542], [1.35, 3.604, 22.76], [5.21, 7.361, 24.762], [10.43, 3.529, 24.348], [9.05, 9.414, 19.592], [0.422, 0.062, 14.867], [0.616, 8.504, 19.757], [0.608, 10.069, 21.078], [9.607, 3.113, 18.217], [8.234, 1.387, 21.983], [2.805, 1.111, 20.859], [9.506, 9.119, 24.164], [9.877, 6.847, 19.768], [5.133, 5.377, 20.084], [7.63, 2.39, 18.329], [1.998, 3.269, 16.463], [7.972, 8.097, 24.935], [8.259, 6.221, 22.398], [9.122, 5.148, 23.922], [5.639, 1.995, 22.935], [1.122, 5.553, 19.525], [2.662, 2.155, 23.286], [4.842, 5.436, 22.514], [6.805, 9.153, 17.717], [2.278, 5.061, 23.766], [2.927, 0.038, 24.528], [8.431, 9.052, 22.453], [6.334, 3.917, 22.78], [3.372, 5.822, 19.343], [3.314, 9.506, 22.181], [1.502, 7.138, 21.031], [10.205, 6.808, 24.408], [4.121, 8.975, 23.998], [6.961, 8.811, 19.576], [0.99, 10.13, 12.687], [4.579, 3.696, 24.843], [5.44, 0.056, 24.488], [7.967, 3.336, 23.827], [10.283, 1.616, 19.213], [6.87, 6.726, 19.874], [8.489, 5.676, 20.539], [1.338, 7.176, 18.304], [9.333, 1.84, 23.705], [4.873, 8.419, 19.445], [0.154, 0.391, 24.316], [3.164, 7.108, 14.296], [10.026, 2.256, 14.607], [6.776, 0.156, 22.863], [3.147, 2.74, 19.865], [0.964, 4.26, 17.924], [2.825, 7.389, 24.224], [1.635, 0.259, 22.795], [4.735, 6.76, 16.472], [1.242, 6.866, 23.017], [5.746, 8.81, 22.595], [0.251, 1.87, 22.183], [10.481, 5.171, 22.345], [0.784, 8.835, 23.131], [6.264, 10.342, 20.707], [5.443, 3.543, 11.568], [4.768, 9.079, 15.129], [7.473, 5.233, 12.515], [7.5, 10.397, 11.742], [8.838, 9.851, 14.741], [2.56, 9.826, 14.026], [1.826, 3.974, 20.784], [5.656, 0.901, 11.695], [7.3, 6.342, 15.226], [8.563, 0.974, 15.415], [1.362, 5.643, 13.884], [5.701, 4.353, 18.396], [8.729, 5.387, 15.472], [5.126, 6.406, 11.551], [0.933, 3.735, 14.534], [5.657, 2.278, 16.407], [0.519, 1.639, 12.817], [3.286, 7.876, 18.001], [5.826, 2.558, 18.058], [6.441, 8.237, 15.973], [5.817, 5.037, 12.478], [10.341, 3.805, 11.871], [0.029, 2.415, 16.516], [6.847, 8.405, 11.869], [2.261, 9.235, 16.551], [3.339, 3.022, 17.887]]}, "structure_after_r2SCAN": {"cell_angstrom": [10.5, 10.5, 30.0], "elements": "O O O Si O O Si Si O O O O O O Si O O Si Si O O O Si O O Si Si Si Si O O O Si Si O O O O O O O O O Si O Si O O O O O O Si Si Si O Si O Si O Si O O Si O Si Si O O O O O O O Hf Hf O O O Hf O O O Hf O Hf Hf O O O O Hf O Hf O O Hf O Hf O Hf O O Hf O Hf O O O O O O Hf O O O O Hf Hf Hf O O O O O Hf O Hf O O O Hf Hf Hf O O Hf O Hf O O O O O O O O Tm Mo O O O O O Tm O Mo O O O O Tm Mo Tm Mo O O O O O", "tags": "01010100010011000111100111110000001010000111001100110011100000001111001121211112211112222111111121111222212212222111221122211112121121122122112111111111111111111111111111", "positions_angstrom": [[1.491, 1.993, 8.687], [2.075, 3.949, 10.236], [9.067, 2.102, 5.181], [4.278, 6.404, 15.273], [9.126, 8.83, 7.339], [5.173, 5.536, 14.135], [10.117, 4.784, 8.063], [3.852, 3.66, 6.35], [1.049, 8.034, 7.405], [5.077, 8.554, 9.91], [8.272, 7.332, 5.338], [5.706, 0.946, 7.908], [6.761, 2.227, 9.636], [0.242, 10.215, 8.648], [5.2, 6.271, 6.965], [8.322, 10.027, 5.143], [3.523, 3.583, 7.91], [0.726, 0.881, 9.611], [2.243, 10.763, 15.518], [8.402, 1.992, 12.417], [4.228, 8.814, 12.286], [2.605, 4.09, 5.438], [10.39, 8.672, 8.341], [1.535, 0.232, 10.853], [1.14, 6.009, 11.48], [9.799, 2.301, 11.789], [3.993, 9.024, 13.856], [0.709, 4.596, 10.775], [1.323, 4.971, 5.812], [8.034, 4.657, 5.535], [4.728, 7.453, 5.959], [4.507, 6.543, 8.412], [7.152, 0.854, 8.659], [3.943, 8.838, 6.255], [2.611, 7.582, 9.958], [4.949, 4.838, 6.26], [10.131, 4.89, 9.629], [9.481, 3.463, 7.359], [6.614, 1.457, 5.462], [8.233, 0.871, 7.44], [0.058, 4.29, 5.073], [7.6, 10.275, 9.725], [10.366, 6.846, 14.685], [3.902, 7.899, 9.041], [1.112, 4.947, 7.44], [1.286, 8.006, 5.793], [9.993, 1.71, 10.298], [3.988, 2.212, 10.014], [4.82, 10.1, 5.828], [6.773, 6.34, 7.226], [8.967, 4.271, 14.666], [10.498, 7.885, 9.798], [9.26, 3.594, 5.742], [5.319, 1.043, 6.318], [2.792, 2.904, 9.176], [1.328, 8.271, 12.237], [5.491, 2.152, 10.674], [9.29, 6.03, 7.423], [9.034, 8.709, 5.714], [0.013, 8.662, 5.065], [8.076, 6.075, 6.342], [2.578, 8.879, 5.404], [1.52, 6.485, 5.315], [8.101, 0.973, 5.817], [2.753, 9.79, 19.451], [5.441, 8.184, 11.425], [1.247, 7.546, 10.799], [9.167, 5.736, 17.073], [3.565, 8.89, 7.834], [4.25, 2.17, 5.922], [7.457, 10.077, 14.212], [9.645, 9.846, 12.996], [6.807, 6.05, 24.339], [7.208, 4.896, 21.185], [4.095, 6.288, 24.439], [4.198, 10.218, 20.769], [5.475, 2.463, 19.023], [2.494, 1.849, 15.583], [9.964, 4.873, 19.799], [4.212, 2.385, 24.478], [8.119, 0.936, 24.481], [3.031, 5.477, 15.642], [4.819, 4.346, 20.992], [9.514, 1.117, 20.73], [8.96, 9.145, 16.129], [6.876, 7.978, 23.652], [1.313, 4.244, 22.87], [5.173, 8.0, 24.872], [10.393, 4.168, 24.458], [9.049, 9.946, 19.703], [0.68, 0.093, 14.922], [0.804, 9.018, 19.863], [0.742, 10.733, 21.065], [9.855, 3.77, 18.172], [8.223, 1.959, 22.077], [3.367, 1.564, 21.001], [9.469, 9.758, 24.274], [10.086, 7.401, 19.895], [5.252, 6.224, 20.27], [7.896, 3.438, 17.775], [2.308, 3.728, 16.541], [7.936, 8.736, 25.045], [8.222, 6.86, 22.508], [9.085, 5.787, 24.032], [5.602, 2.634, 23.045], [1.34, 6.062, 19.546], [2.626, 2.794, 23.396], [4.805, 6.075, 22.624], [6.457, 9.438, 17.859], [2.241, 5.7, 23.876], [2.89, 0.677, 24.638], [8.394, 9.691, 22.563], [6.297, 4.556, 22.89], [3.456, 6.303, 19.363], [3.129, 9.923, 22.383], [1.668, 7.696, 21.162], [10.168, 7.447, 24.518], [4.085, 9.614, 24.108], [7.078, 9.274, 19.659], [1.088, 10.249, 12.736], [4.542, 4.335, 24.953], [5.403, 0.695, 24.598], [7.93, 3.975, 23.937], [10.055, 2.149, 19.209], [7.196, 7.262, 19.961], [8.73, 6.18, 20.726], [1.522, 7.773, 18.381], [9.296, 2.479, 23.815], [4.979, 8.416, 19.979], [0.117, 1.03, 24.426], [3.42, 7.489, 14.282], [10.428, 2.823, 14.626], [6.739, 0.795, 22.972], [3.512, 3.28, 20.111], [1.163, 4.889, 17.856], [2.788, 8.028, 24.334], [1.598, 0.898, 22.905], [4.992, 7.212, 16.424], [1.205, 7.505, 23.127], [5.71, 9.449, 22.705], [0.234, 2.478, 22.281], [10.418, 5.784, 22.391], [0.747, 9.474, 23.241], [6.223, 10.806, 20.691], [5.495, 3.628, 11.593], [5.141, 9.444, 14.794], [7.53, 5.391, 12.476], [7.516, 10.503, 11.85], [9.092, 10.289, 14.82], [2.807, 10.167, 13.942], [1.979, 4.444, 20.896], [5.645, 0.962, 11.694], [7.497, 6.805, 15.088], [8.955, 1.47, 15.344], [1.622, 6.199, 13.815], [5.833, 5.288, 18.535], [8.979, 5.927, 15.369], [5.158, 6.487, 11.512], [1.283, 4.219, 14.336], [5.452, 3.498, 16.286], [0.447, 1.731, 12.859], [3.541, 8.312, 18.112], [6.096, 3.625, 17.885], [6.656, 8.688, 15.956], [5.883, 5.151, 12.472], [10.301, 3.859, 11.87], [0.35, 2.948, 16.53], [6.869, 8.464, 11.965], [2.76, 9.708, 16.548], [3.284, 3.376, 18.135]]}, "notes_on_the_results": {"known_limit": "Where our DFT code holds a lanthanide's 4f shell in the core, it uses pslibrary's PAW files with an added f projector. That projector was set by agreement with VASP, so a repeat in VASP isn't wholly independent. "}, "run_times": ["melt and quench of 2 cells with the learned potential PET-MAD, 64 runs (170 atoms): 2,460 to 6,256 s each on 4 vCPUs (AMD EPYC, Intel Xeon).", "r²SCAN relaxation in our DFT code, 127 runs (170 atoms): 142 to 1,276 s each on 16 vCPUs (AMD EPYC, Intel Xeon).", "HSE06 single point in our DFT code, 4 runs (170 atoms): 620 to 1,234 s each on 16 vCPUs (AMD EPYC, Intel Xeon)."]}